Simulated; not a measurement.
{"formula": "Zr3Ta2C5", "space_group": "R-3m", "property": "orbital make-up of the electronic states", "method": {"name": "r²SCAN, with Löwdin's projections of the states", "program": "our DFT code", "known_error": "In our tests on 61 crystals, our DFT code and VASP agreed within 0.05 eV on a centre and 1 point on a share nine times in ten, but another choice of orbitals often changes a share by 10 to 60% of itself, and typically moves a centre by 0.1 eV, or by 0.3 for an early metal's d and 0.7 for a metal's p."}, "notes": ["Our DFT code projects the states on free atoms' orbitals, made orthogonal by Löwdin's method, and our own script averages over energy, so counts and shares are approximate.", "A shell's centre is the mean energy of the middle 80% of its filled states, over all its element's atoms, and its marks are the means around their 10% and 90% points. Its count includes its share of the bonds, so a formally empty shell has one too.", "Energies are from the Fermi level, and states are counted down to −17 eV. A shell may have gaps between its marks, so its centre is a mean and needn't be a level. Weight in a distant band can pull a mark far out, and the centre too.", "Densities of states are of both spins, and are converged to about 5%, except beside narrow peaks and in dips. Those at the Fermi level are averaged over about 0.1 eV, so beside a steep edge they take in its tail.", "The rest of the states lies in shells that aren't named, such as most elements' outer s, or in no orbital, as between the atoms. Most metals' empty p shells aren't projected on, so their neighbours' counts and shares take in part of that weight.", "These states are calculated without spin–orbit coupling, which would split Ta 5d."], "values": {"filled_shells": {"Zr 4d": {"electrons_per_atom": 2.8, "centre_eV": null, "lower_mark_eV": null, "upper_mark_eV": -1.7}, "Ta 5d": {"electrons_per_atom": 3.6, "centre_eV": null, "lower_mark_eV": null, "upper_mark_eV": -1.7}, "C 2p": {"electrons_per_atom": 3.3, "centre_eV": -3.73, "lower_mark_eV": -5.7, "upper_mark_eV": -1.7}}, "states_at_the_fermi_level_per_eV_per_atom": 0.24, "mean_states_per_eV_per_atom_in_ranges_from_the_fermi_level": {"−1.5 to 0 eV": 0.18, "−0.3 to 0 eV": 0.24, "0 to 0.3 eV": 0.27, "0 to 1.5 eV": 0.29}, "shares_at_the_fermi_level_percent": {"Ta 5d": 35, "C 2p": 32, "Zr 4d": 29, "the rest": 4}, "states_at_the_fermi_level_per_eV_per_atom_of_its_element": {"Zr 4d": 0.23, "Ta 5d": 0.43, "C 2p": 0.16}}, "structure": {"cell": {"a": 3.25, "c": 39.999}, "sites": [["Zr", "3a", 0, 0, 0], ["Zr", "6c", 0, 0, 0.2008], ["Ta", "6c", 0, 0, 0.3995], ["C", "3b", 0, 0, 0.5], ["C", "6c", 0, 0, 0.0972], ["C", "6c", 0, 0, 0.2984]], "relaxed_in": "r²SCAN", "starting_structure": "a calculated one, made by putting other elements into a structure from the Materials Project or the Crystallography Open Database and relaxing it with the learned potential PET-OMat"}, "ground_state": {"method": "r²SCAN", "program": "our DFT code", "energy_above_hull_meV_per_atom": 6, "magnetic_order": "none"}, "notes_on_the_results": {"notes": ["Part of Zr 4d lies far down, among the s bands, which pull its lower mark down to −10.0 eV, and can pull its centre too, which comes out at −4.04 eV, so neither is given as a value.", "Part of Ta 5d lies far down, among the s bands, which pull its lower mark down to −10.5 eV, and can pull its centre too, which comes out at −4.66 eV, so neither is given as a value.", "Within 1.5 eV of the Fermi level the density of states, per eV and atom and averaged over about 0.1 eV, is highest (0.34) at +1.35 eV. Within 1.5 eV of the Fermi level it is lowest (0.13) at −1.15 eV."]}, "run_times": {"this_property": ["Our DFT code, r²SCAN single point with density of states (10 atoms, 13×13×13 k-mesh, 23×23×23 k-mesh for the density of states): 48 s on 16 vCPUs (AMD EPYC)."]}}